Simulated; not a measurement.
{"series": "Exchange of Me in SiMe2Z2 with H2O, in the gas", "what_changes": "the ligand Z, which stays", "about": "These values are gathered from the members' own records, and the series may have further members that aren't given here. A pair of members is compared in the methods that have both. The methods disagree on it if two put it in opposite orders, each by more than any stated margin, and it's otherwise too close to tell if one is within that margin. Signs are counted likewise. A percentage is null where the mean size is within the margin. Agreement between methods doesn't show that they're right.", "quantities": [{"quantity": "the reaction's enthalpy at 298 K, in kJ/mol", "methods_and_checks": ["Single points, in Gaussian bases, on PBE0-D3(BJ) structures, with shared vibrational and spin–orbit terms. CCSD(T) is in a triple-zeta basis, with MP2's correction to quadruple zeta. A member may never have been made. The check that follows covers only the members that are marked as within it. On 30 measured exchange enthalpies (nearly all the mean, per ligand, of replacing all of a centre's halides, methyls or hydrides with HF or water), ωB97M-V is off by a mean of 5 kJ/mol (11%), and passes the marks that were set beforehand."], "members": [{"member": "SiH2Me2 (Z = H)", "note": "It's within the check.", "ωB97M-V": -93.8, "PBE0-D3(BJ)": -86.8, "r²SCAN-D4": -96.6, "ωB97M(2)": -94.7, "CCSD(T)": -95.3}, {"member": "SiMe2Cl2 (Z = Cl)", "note": "It's within the check.", "ωB97M-V": -101.1, "PBE0-D3(BJ)": -94.4, "r²SCAN-D4": -105.6, "ωB97M(2)": -101.6, "CCSD(T)": -102.4}, {"member": "SiMe2(NMe2)2 (Z = NMe2, dimethylamido)", "note": "It's within the check.", "ωB97M-V": -114.8, "PBE0-D3(BJ)": -107.9, "r²SCAN-D4": -118.6, "ωB97M(2)": -115.9, "CCSD(T)": -116.4}, {"member": "SiMe2(OMe)2 (Z = OMe, methoxo)", "note": "It's within the check.", "ωB97M-V": -112.0, "PBE0-D3(BJ)": -105.7, "r²SCAN-D4": -115.8, "ωB97M(2)": -112.5, "CCSD(T)": -114.2}], "agreement": {"margin": 4.0, "all methods": {"on_each_member's_sign": {"agree": 4, "disagree": 0}, "on_each_pair's_order": {"agree": 5, "disagree": 0, "too_close_to_tell": 1}}, "PBE0-D3(BJ) against ωB97M-V": {"on_each_member's_sign": {"agree": 4, "disagree": 0}, "on_each_pair's_order": {"agree": 5, "disagree": 0, "too_close_to_tell": 1}, "mean_difference": 6.72, "mean_absolute_difference_as_percent_of_the_mean_size": 6.4, "mean_absolute_difference_in_changes_between_members_as_percent_of_their_mean_size": 3.1}, "r²SCAN-D4 against ωB97M-V": {"on_each_member's_sign": {"agree": 4, "disagree": 0}, "on_each_pair's_order": {"agree": 5, "disagree": 0, "too_close_to_tell": 1}, "mean_difference": -3.72, "mean_absolute_difference_as_percent_of_the_mean_size": 3.5, "mean_absolute_difference_in_changes_between_members_as_percent_of_their_mean_size": 6.9}, "ωB97M(2) against ωB97M-V": {"on_each_member's_sign": {"agree": 4, "disagree": 0}, "on_each_pair's_order": {"agree": 5, "disagree": 0, "too_close_to_tell": 1}, "mean_difference": -0.75, "mean_absolute_difference_as_percent_of_the_mean_size": 0.7, "mean_absolute_difference_in_changes_between_members_as_percent_of_their_mean_size": 3.0}, "CCSD(T) against ωB97M-V": {"on_each_member's_sign": {"agree": 4, "disagree": 0}, "on_each_pair's_order": {"agree": 5, "disagree": 0, "too_close_to_tell": 1}, "mean_difference": -1.65, "mean_absolute_difference_as_percent_of_the_mean_size": 1.6, "mean_absolute_difference_in_changes_between_members_as_percent_of_their_mean_size": 3.8}}}, {"quantity": "the saddle point's enthalpy over the separate reactants at 298 K, in kJ/mol", "methods_and_checks": ["Single points, in Gaussian bases, on PBE0-D3(BJ) structures, with shared vibrational and spin–orbit terms. CCSD(T) is in a triple-zeta basis, with MP2's correction to quadruple zeta. A member may never have been made. The check that follows covers only the members that are marked as within it. A check on 9 measured activation energies (of β-hydride elimination from alkyls of B, Al and Ga, and of the decay of SiH4, Si2H6 and GeH4) missed its marks, as only 5 gave a saddle in PBE0. With ωB97M-V added for such saddles, 9 of the same cases give one, and ωB97M-V is off by a mean of 10 kJ/mol (6.3%), and most on Si2H6, whose saddle lies under its products. Its changes between like molecules are 83% off, and too few are clear for a verdict. Any complex of the two reactants isn't calculated here. Where a Lewis acid meets a base such as NH3 or H2O, the barrier from their complex can be higher by 100 kJ/mol or more."], "members": [{"member": "SiH2Me2 (Z = H)", "ωB97M-V": 185.1, "PBE0-D3(BJ)": 176.0, "r²SCAN-D4": 169.4, "ωB97M(2)": 193.0, "CCSD(T)": 194.6}, {"member": "SiMe2Cl2 (Z = Cl)", "ωB97M-V": 185.6, "PBE0-D3(BJ)": 176.4, "r²SCAN-D4": 169.6, "ωB97M(2)": 193.7, "CCSD(T)": 195.5}, {"member": "SiMe2(NMe2)2 (Z = NMe2, dimethylamido)", "ωB97M-V": 186.0, "PBE0-D3(BJ)": 179.9, "r²SCAN-D4": 169.9, "ωB97M(2)": 191.8, "CCSD(T)": 192.9}, {"member": "SiMe2(OMe)2 (Z = OMe, methoxo)", "ωB97M-V": 170.9, "PBE0-D3(BJ)": 163.3, "r²SCAN-D4": 153.7, "ωB97M(2)": 178.2, "CCSD(T)": 179.4}], "agreement": {"margin": 4.0, "all methods": {"on_each_member's_sign": {"agree": 4, "disagree": 0}, "on_each_pair's_order": {"agree": 3, "disagree": 0, "too_close_to_tell": 3}}, "PBE0-D3(BJ) against ωB97M-V": {"on_each_member's_sign": {"agree": 4, "disagree": 0}, "on_each_pair's_order": {"agree": 3, "disagree": 0, "too_close_to_tell": 3}, "mean_difference": -8.0, "mean_absolute_difference_as_percent_of_the_mean_size": 4.4, "mean_absolute_difference_in_changes_between_members_as_percent_of_their_mean_size": 23.6}, "r²SCAN-D4 against ωB97M-V": {"on_each_member's_sign": {"agree": 4, "disagree": 0}, "on_each_pair's_order": {"agree": 3, "disagree": 0, "too_close_to_tell": 3}, "mean_difference": -16.2, "mean_absolute_difference_as_percent_of_the_mean_size": 8.9, "mean_absolute_difference_in_changes_between_members_as_percent_of_their_mean_size": 10.0}, "ωB97M(2) against ωB97M-V": {"on_each_member's_sign": {"agree": 4, "disagree": 0}, "on_each_pair's_order": {"agree": 3, "disagree": 0, "too_close_to_tell": 3}, "mean_difference": 7.27, "mean_absolute_difference_as_percent_of_the_mean_size": 4.0, "mean_absolute_difference_in_changes_between_members_as_percent_of_their_mean_size": 16.4}, "CCSD(T) against ωB97M-V": {"on_each_member's_sign": {"agree": 4, "disagree": 0}, "on_each_pair's_order": {"agree": 3, "disagree": 0, "too_close_to_tell": 3}, "mean_difference": 8.7, "mean_absolute_difference_as_percent_of_the_mean_size": 4.8, "mean_absolute_difference_in_changes_between_members_as_percent_of_their_mean_size": 21.8}}}]}